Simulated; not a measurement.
{"formula": "AgNiSe2", "space_group": "R-3m", "property": "plasma frequency and Fermi velocity", "method": {"name": "r²SCAN", "program": "The DFT code and BoltzTraP2 26.3.1", "known_error": "In our tests on 28 metals, its plasma frequencies missed the measured ones by 13% in the median and were mostly too high, most of all in the magnets Fe and FeSn, at 1.7 and 2.6 times the measured."}, "notes": ["BoltzTraP2 interpolated the bands from 290 irreducible k-points. The sums over the Fermi surface are at 300 K, without spin–orbit coupling. The plasma frequency is Drude's, unscreened. All electrons are taken to have one mean free path λ, which isn't calculated. Correlations that make electrons heavier are left out.", "These are the figures of the magnetic order that is given, and can change much with that order.", "The remaining notes are on the crystal's structure and ground state.", "Without a U, r²SCAN can turn an insulating sulfide or selenide with moments into a metal, as r²SCAN did GaV₄S₈ in our tests, though most such metals had no gap in HSE06 either.", "r²SCAN can give a metal moments that are too large, or that the real one lacks, and can choose the wrong order."], "values": {"plasma_frequency_eV": 4.34, "rms_fermi_velocity_1e5_m_per_s": 6.69, "resistivity_times_mean_free_path_1e-16_ohm_m2": 19.2, "lowest_plasma_frequency_eV": 4.01, "highest_plasma_frequency_eV": 4.49, "resistivity_times_mean_free_path_along_best_axis_1e-16_ohm_m2": 17.8, "resistivity_times_mean_free_path_along_worst_axis_1e-16_ohm_m2": 22.8, "spin_polarisation_of_current_percent": 92}, "structure": {"cell": {"a": 3.601, "c": 19.53}, "sites": [["Ag", "3a", 0, 0, 0], ["Ni", "3b", 0, 0, 0.5], ["Se", "6c", 0, 0, 0.2349]], "relaxed_in": "r²SCAN", "starting_structure": "a calculated one from the Alexandria database"}, "ground_state": {"method": "r²SCAN", "program": "dft", "energy_above_hull_meV_per_atom": 49, "magnetic_order": "ferromagnetic"}, "notes_on_the_results": {"notes": ["The plasma frequency is 4.49 eV in the ab plane and 4.01 along c, with a root mean square of 4.34.", "The resistivity times λ is 17.8 × 10⁻¹⁶ Ω m² in the ab plane and 22.8 along c, with a harmonic mean of 19.2.", "The mean plasma frequency is 4.25 eV for the majority spin and 0.85 eV for the minority spin, which add in squares. In these sums the two spins have 0.23 and 0.07 states per eV and atom, with root-mean-square velocities of 7.49 and 2.72 × 10⁵ m/s. With one relaxation time, the current's spin polarisation is 92%, in favour of the majority spin."]}, "run_times": {"this_property": ["r²SCAN single point with band energies, 3 runs (4 atoms, 3,200 k-points, spin-polarised): from 9 s (bands at 132 k-points) to 75 s (bands at 320 k-points) on 16 vCPUs, summing to 1.7 min.", "BoltzTraP2, band interpolation and Boltzmann transport, 2 runs (4 atoms, 7 bands): 18 s (290 irreducible k-points) and 21 s (132 irreducible k-points) on 4 vCPUs (AMD EPYC).", "Together these used 30 vCPU-minutes."]}}